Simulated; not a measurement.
{"formula": "ScIr6Si4", "space_group": "P-6m2", "property": "electric field gradients and quadrupole couplings", "method": {"name": "r²SCAN", "program": "dft", "known_error": "These runs use's own PAW data, which differ from the ground state's."}, "notes": ["The gradients are for atoms at rest. Vzz is the tensor's principal value of largest size. A coupling is the size of eQVzz/h, for the isotope's tabulated quadrupole moment Q (Stone, IAEA, INDC(NDS)-0833, 2021). A site's number counts its element's sites in the structure's order.", "Spin–orbit coupling is left out, which can move the gradients at and beside Ir. In our tests it moved some heavy elements' by next to nothing, and Bi's in Bi₂Se₃ by over half."], "caution": "Some of these results are doubtful; see the notes after them.", "structure": {"cell": {"a": 6.975, "c": 3.756}, "sites": [["Sc", "1a", 0, 0, 0], ["Ir", "3j", 0.5334, 0.4666, 0], ["Ir", "3k", 0.1956, 0.8044, 0.5], ["Si", "1c", "1/3", "2/3", 0], ["Si", "3k", 0.8058, 0.1942, 0.5]], "relaxed_in": "r²SCAN", "starting_structure": "a guess, made by putting other elements into another crystal's structure, and relaxing or resizing it with learned potentials"}, "values": {"sites": {"Sc": {"Vzz_1e21_V_per_m2": -2.54, "asymmetry": 0.0, "isotope": "45Sc", "quadrupole_coupling_size_MHz": 13.5, "highest_NQR_line_MHz": 2.9}, "Ir1": {"Vzz_1e21_V_per_m2": 17.0, "asymmetry": 0.19, "Vzz_axis": "at right angles to c", "isotope": "191Ir", "quadrupole_coupling_size_MHz": 335, "highest_NQR_line_MHz": 169}, "Ir2": {"Vzz_1e21_V_per_m2": -10.5, "asymmetry": 0.65, "Vzz_axis": "at right angles to c", "isotope": "191Ir", "quadrupole_coupling_size_MHz": 207, "highest_NQR_line_MHz": 111}, "Si1": {"Vzz_1e21_V_per_m2": 0.96, "asymmetry": 0.0}, "Si2": {"Vzz_1e21_V_per_m2": -3.13, "asymmetry": 0.98}}}, "ground_state": {"method": "r²SCAN", "program": "dft", "energy_above_hull_meV_per_atom": 8, "magnetic_order": "none"}, "notes_on_the_results": {"notes": ["By Löwdin's projections in the DFT code, Ir1's d orbitals hold 8.07 electrons, and dxy + dx²−y² − (dxz + dyz)/2 − dz² is +0.07, with z along the axis of Vzz; Ir2's d orbitals hold 8.14 electrons, and dxy + dx²−y² − (dxz + dyz)/2 − dz² is +0.03, with z along the axis of Vzz. These counts move charge from anions to cations, so they compare only between sites with like neighbours, and to about 0.03 electron. A positive imbalance makes Vzz more positive, but uneven p orbitals, which aren't counted, often outweigh it.", "The gradient at Ir1 and Ir2 is less sure than the known error says.", "At Sc, Si1 and Si2, a coarser mesh of k-points may change the gradient by up to a quarter, or by 0.04 × 10²¹ V/m² where it is small.", "Where the asymmetry is near 1, Vzz's sign and axis say little."]}, "run_times": {"this_property": ["r²SCAN single point with electric field gradients (11 atoms, 1,377 k-points): 57 s on 4 vCPUs (Intel Xeon).", "r²SCAN single point with electric field gradients on a coarser k-mesh as a check (11 atoms, 637 k-points): 21 s on 4 vCPUs (Intel Xeon).", "r²SCAN single point (11 atoms, 637 k-points): 28 s on 4 vCPUs (AMD EPYC).", "Together these used 7.1 vCPU-minutes."]}}